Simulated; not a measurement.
{"formula": "LiCoF4", "space_group": "P2_1/c", "property": "band gap", "method": {"name": "HSE06, without phonons or spin–orbit coupling", "program": "dft", "known_error": "In our tests on 44 magnetic insulators of 3d metals, HSE06 missed the measured gap, mostly an edge of absorption, by 0.7 eV on average, and was usually too wide."}, "notes": ["Whether the gap is direct is judged in the zone of the magnetic cell, which is twice as large as the crystal's primitive cell and folds its bands.", "Excitations within a partly filled d shell can absorb light far below this gap.", "The remaining notes are on the crystal's structure and ground state.", "r²SCAN+U can choose the wrong magnetic order, or give one to a crystal that really has none."], "structure": {"cell": {"a": 5.431, "b": 4.653, "c": 5.567, "beta": 114.67}, "sites": [["Li", "2a", 0, 0, 0], ["Co", "2d", 0.5, 0, 0.5], ["F", "4e", 0.1739, 0.1853, 0.3678], ["F", "4e", 0.3541, 0.7078, 0.6607]], "relaxed_in": "r²SCAN+U (U = 2.3 eV on Co)", "starting_structure": "a measured one from the Crystallography Open Database"}, "values": {"band_gap_eV": 4.41, "gap_type": "indirect, but nearly direct", "least_direct_gap_eV": 4.42, "sizes_of_the_largest_moments_within_atomic_spheres_μB": {"Co": 3.15, "F": 0.16}}, "measured": ["Measured: ordered moment 3.62 μB (for Co, at 2 K, by neutron diffraction, on a powder).", "Measured: ordered moment 3.62 μB (for Co, 2 K, neutron powder diffraction)."], "ground_state": {"method": "r²SCAN+U", "program": "dft", "energy_above_hull_meV_per_atom": 0, "band_gap_eV": 2.78, "magnetic_order": "antiferromagnetic"}, "run_times": {"this_property": ["HSE06 single point with band energies (24 atoms, 32 k-points, bands at 6 k-points, spin-polarised): 84 s on 16 vCPUs (AMD EPYC)."]}}